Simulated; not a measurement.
{"material": "RuB₂ on Ga₂AsSb(001)", "family": "metallic compounds on III–V and II–VI semiconductors", "design": {"semiconductor": "Ga2AsSb", "face": "(001)", "contact": "RuB2"}, "name": "RuB₂ on Ga₂AsSb(001)", "semiconductor": "Ga2AsSb", "semiconductor_face": "(001)", "contact": "RuB2", "contact_structure": "relaxed from COD 1510818", "contact_space_group": "Pmmn", "spin": "none, so any magnetic order is left out", "terminating_element": null, "segregated_element": null, "method": "Periodic cells of alternating semiconductor and contact, each with two interfaces and its own orientation of the contact, which takes the strain. The learned potential PET-MAD chose each cell's endings and arrangement. Our DFT code then relaxed all but the semiconductor's middle in r²SCAN (PAW, 480 eV). A barrier joins r²SCAN's Fermi level to the bulk's HSE06 band edges through the electrostatic potential in that middle, with spin–orbit coupling in the valence edge. It and the interface energy are means of the cell's two interfaces. The interface energy is against the bulk semiconductor and the strained contact, whose strain energy is the learned potential's, at the chemical potentials given, which are in the middle of any range that is left free, and against the pure element for any added atoms. That with no reservoir has each cell at the potentials that favour it least, of those that the two crystals allow with the difference between the two mixed elements held as given. A relaxation has settled once its forces are under 0.12 eV/Å and the next step promises under 0.03 eV, or once they are under 0.35 eV/Å and two steps have gained under 0.03 eV.", "check_against_measurements": {"summary": "This method failed its comparison with measurements on such contacts. Against 47 published barriers of cleanly laid contacts on III–V crystals, nearly all pure metals and two on an antimony-covered face, it was 0.30 eV off (root mean square), and 0.19 eV too low on average. The difference between two contacts on one crystal was 0.22 eV off, which is worse than the 0.17 eV of predicting none, though the difference between two semiconductors under one metal did beat that. These compounds, the ordered alloys and interface energies are unchecked. So these values are this method's, and aren't known to be a real contact's.", "properties": {}}, "notes": ["arsenic's chemical potential is against its layers as r²SCAN relaxed them, which lie much further apart than in grey arsenic", "every interface is clean and at 0 K; the search lets the outer 3 to 4 Å of each crystal mix, which for a reactive metal can take up most or all of the contact, as that may be only 11 Å thick", "the search is short and can miss the lowest arrangement, and the barriers have no image lowering or band bending", "the k-mesh is shifted to leave out the zone's centre, so states at a band's very edge aren't sampled; a negative barrier means that the Fermi level lies in the band, and its size is rough", "VASP supplied the band edges' small steps from the k-mesh to the true extrema, and the spin–orbit shift", "the two mixed elements' chemical potentials differ as the energies of formation of GaAs and GaSb do, or as nearly as the contact allows", "Ga₂AsSb is an ordered crystal, which stands for the alloy with equal parts", "a parent compound's calculated gap is 0.2 to 0.4 eV too narrow, so this crystal's is probably narrower than the real alloy's"], "caution": "Some of these results are doubtful; see the notes after them.", "electron_barrier_eV": 0.11, "hole_barrier_eV": 0.3, "hse06_band_gap_eV": 0.41, "interface_energy_J_per_m2": 1.33, "interface_energy_with_no_reservoir_J_per_m2": 1.73, "values_are": "means over the cells", "cells_without_a_result": 0, "barrier_standard_error_eV": 0.08, "barrier_standard_error_is": "from the difference between a cell's two interfaces", "chemical_potentials_against_the_elements_eV": {"Ga": -0.2, "As": -0.63, "Sb": -0.2, "Ru": -0.47, "B": -0.23}, "cells": [{"contact_face": "(010)", "contact_strains_percent": [3.0, -2.6], "area_angstrom2": 104.6, "formula": "As25B108Ga53Ru64Sb24", "electron_barrier_eV": 0.13, "hole_barrier_eV": 0.28, "interface_energy_J_per_m2": 1.43, "rough_electron_barriers_at_the_semiconductors_upper_and_lower_faces_from_the_field_in_its_middle_eV": [0.06, 0.2], "k_mesh": [4, 2, 1], "largest_force_eV_per_angstrom": 0.057, "relaxation_settled": true, "thickest_mixed_layer_angstrom": 0.4, "contact_atoms": 172, "contact_atoms_over_3.6_angstrom_from_the_semiconductors": 113, "structure_from_the_learned_potential": {"lattice_angstrom": [[8.351, 0.0, 0.0], [0.0, 12.527, 0.0], [-3.095, -3.777, 39.379]], "species": ["B", "B", "B", "B", "B", "B", "B", "B", "B", "Ru", "Ru", "Ru", "Ru", "Ru", "Ru", "Ru", "Ru", "Ru", "B", "B", "B", "B", "B", "B", "B", "B", "B", "B", "B", "B", "B", "B", "B", "B", "B", "B", "Ru", "Ru", "Ru", "Ru", "Ru", "Ru", "Ru", "Ru", "Ru", "Ga", "Ga", "Ga", "Ga", "Ga", "Sb", "Sb", "Sb", "Sb", "Sb", "Sb", "Ga", "Ga", "Ga", "Ga", "Ga", "Ga", "As", "As", "As", "As", "As", "As", "Ga", "Ga", "Ga", "Ga", "Ga", "Ga", "Sb", "Sb", "Sb", "Sb", "Sb", "Sb", "Ga", "Ga", "Ga", "Ga", "Ga", "Ga", "As", "As", "As", "As", "As", "As", "Ga", "Ga", "Ga", "Ga", "Ga", "Ga", "Sb", "Sb", "Sb", "Sb", "Sb", "Sb", "Ga", "Ga", "Ga", "Ga", "Ga", "Ga", "As", "As", "As", "As", "As", "As", "Ga", "Ga", "Ga", "Ga", "Ga", "Ga", "Sb", "Sb", "Sb", "Sb", "Sb", "Sb", "Ga", "Ga", "Ga", "Ga", "Ga", "Ga", "As", "As", "As", "As", "As", "As", "As", "Ga", "Ru", "Ga", "Ga", "Ga", "Ga", "Ga", "Ru", "Ru", "Ru", "Ru", "Ru", "Ru", "Ru", "Ru", "Ru", "B", "B", "B", "B", "B", "B", "B", "B", "B", "B", "B", "B", "B", "B", "B", "B", "B", "B", "Ru", "Ru", "Ru", "Ru", "Ru", "Ru", "Ru", "Ru", "Ru", "B", "B", "B", "B", "B", "B", "B", "B", "B", "B", "B", "B", "B", "B", "B", "B", "B", "B", "Ru", "Ru", "Ru", "Ru", "Ru", "Ru", "Ru", "Ru", "Ru", "B", "B", "B", "B", "B", "B", "B", "B", "B", "B", "B", "B", "B", "B", "B", "B", "B", "B", "Ru", "Ru", "Ru", "Ru", "Ru", "Ru", "Ru", "Ru", "Ru", "B", "B", "B", "B", "B", "B", "B", "B", "B", "B", "B", "B", "B", "B", "B", "B", "B", "B", "Ru", "Ru", "Ru", "Ru", "Ru", "Ru", "Ru", "Ru", "Ru", "B", "B", "B", "B", "B", "B", "B", "B", "B"], "cartesian_positions_angstrom": [[4.985, 0.31, -15.711], [2.206, 8.657, -15.708], [4.042, 3.098, -15.708], [6.846, 7.266, -15.698], [1.259, 11.452, -15.695], [7.77, 4.485, -15.695], [3.125, 5.875, -15.691], [5.911, 10.052, -15.687], [0.334, 1.708, -15.684], [5.873, 3.73, -14.805], [3.073, 12.103, -14.79], [4.024, 9.285, -14.786], [6.806, 0.929, -14.785], [4.956, 6.5, -14.779], [2.143, 2.34, -14.772], [0.315, 7.891, -14.768], [1.243, 5.092, -14.77], [7.719, 10.687, -14.762], [4.989, 0.273, -13.843], [4.03, 3.097, -13.839], [2.202, 8.624, -13.83], [6.827, 7.254, -13.826], [1.232, 11.443, -13.8], [7.756, 4.479, -13.808], [3.134, 5.868, -13.806], [5.922, 10.028, -13.764], [0.341, 1.702, -13.754], [5.52, 2.052, -13.466], [2.7, 10.393, -13.459], [4.606, 4.836, -13.428], [8.325, 6.222, -13.424], [3.708, 7.62, -13.416], [7.38, 9.003, -13.386], [1.793, 0.675, -13.373], [6.464, 11.789, -13.359], [0.91, 3.449, -13.329], [3.674, 1.391, -12.606], [4.541, 11.092, -12.598], [7.34, 2.808, -12.57], [0.868, 9.696, -12.567], [6.487, 5.609, -12.519], [8.288, 0.032, -12.489], [1.894, 6.981, -12.495], [2.788, 4.208, -12.48], [5.569, 8.356, -12.477], [2.32, 11.933, -11.4], [5.135, 3.462, -11.361], [3.034, 9.037, -11.294], [5.751, 0.509, -11.268], [0.443, 4.651, -11.258], [7.848, 7.462, -11.069], [4.021, 6.192, -10.834], [8.242, 1.771, -10.298], [5.51, 10.2, -10.321], [2.798, 2.283, -10.276], [0.092, 10.683, -10.16], [4.317, 0.066, -8.976], [3.984, 8.332, -8.849], [4.271, 4.183, -8.823], [0.09, 4.26, -8.789], [8.243, 8.443, -8.574], [8.367, 0.018, -8.281], [6.202, -0.008, -7.192], [6.337, 4.18, -7.379], [6.112, 8.299, -7.325], [2.236, 12.552, -7.281], [2.15, 4.216, -7.348], [2.018, 8.336, -7.3], [6.242, 10.399, -5.896], [6.268, 2.113, -5.903], [6.258, 6.234, -5.924], [2.092, 10.462, -5.911], [2.108, 2.119, -5.918], [2.088, 6.251, -5.908], [0.0, 10.439, -4.326], [8.351, 2.088, -4.326], [0.0, 6.264, -4.326], [4.176, 10.439, -4.326], [4.176, 2.088, -4.326], [4.176, 6.264, -4.326], [0.0, 0.0, -2.748], [8.351, 4.176, -2.748], [8.351, 8.351, -2.748], [4.176, 12.527, -2.748], [4.176, 4.176, -2.748], [4.176, 8.351, -2.748], [6.264, 0.0, -1.374], [6.264, 4.176, -1.374], [6.264, 8.351, -1.374], [2.088, 12.527, -1.374], [2.088, 4.176, -1.374], [2.088, 8.351, -1.374], [6.264, 10.439, 0.0], [6.264, 2.088, 0.0], [6.264, 6.264, 0.0], [2.088, 10.439, 0.0], [2.088, 2.088, 0.0], [2.088, 6.264, 0.0], [0.0, 10.439, 1.579], [8.351, 2.088, 1.579], [0.0, 6.264, 1.579], [4.176, 10.439, 1.579], [4.176, 2.088, 1.579], [4.176, 6.264, 1.579], [0.0, 0.0, 3.158], [8.351, 4.176, 3.158], [8.351, 8.351, 3.158], [4.176, 12.527, 3.158], [4.176, 4.176, 3.158], [4.176, 8.351, 3.158], [6.264, 0.0, 4.531], [6.264, 4.176, 4.531], [6.264, 8.351, 4.531], [2.088, 12.527, 4.531], [2.088, 4.176, 4.531], [2.088, 8.351, 4.531], [6.187, 10.437, 5.907], [6.306, 2.092, 5.948], [6.263, 6.252, 5.892], [2.053, 10.433, 5.853], [2.065, 2.116, 5.905], [2.103, 6.264, 5.924], [-0.025, 10.484, 7.424], [4.065, 10.306, 7.49], [4.154, 2.06, 7.473], [4.213, 6.084, 7.508], [-0.003, 6.365, 7.515], [0.057, 2.253, 7.617], [4.106, 12.451, 8.951], [8.325, 0.022, 8.99], [4.229, 8.163, 9.057], [0.035, 8.475, 9.103], [4.363, 4.028, 9.206], [0.228, 4.433, 9.262], [6.202, 0.107, 10.088], [6.189, 8.879, 10.427], [2.125, 8.065, 10.465], [2.173, 3.911, 10.756], [6.87, 4.689, 11.137], [0.85, 11.83, 11.224], [3.142, 0.089, 11.233], [5.573, 1.907, 11.517], [4.556, 4.144, 11.614], [6.396, 10.974, 11.895], [3.784, 6.543, 11.932], [7.609, 7.67, 11.998], [2.872, 9.716, 12.022], [0.854, 2.351, 12.035], [1.554, 7.458, 13.008], [5.284, 8.725, 13.034], [3.412, 1.796, 13.047], [8.012, 0.398, 13.1], [0.508, 10.209, 13.104], [7.043, 3.241, 13.104], [6.182, 5.925, 13.131], [4.235, 11.499, 13.165], [2.366, 4.556, 13.184], [4.292, 5.183, 13.927], [3.404, 8.015, 13.936], [1.533, 1.071, 13.947], [5.229, 2.452, 13.957], [8.059, 6.618, 13.96], [7.075, 9.398, 13.987], [0.554, 3.849, 13.982], [2.391, 10.819, 13.993], [6.131, 12.177, 13.995], [1.871, 9.055, 14.36], [3.749, 3.482, 14.368], [2.801, 6.274, 14.366], [0.936, 11.859, 14.375], [4.66, 0.699, 14.379], [6.536, 7.631, 14.387], [7.467, 4.896, 14.413], [5.602, 10.404, 14.413], [-0.001, 2.086, 14.421], [3.716, 9.681, 15.337], [4.642, 6.905, 15.343], [0.016, 8.286, 15.345], [6.485, 1.326, 15.358], [2.76, 12.489, 15.359], [1.851, 2.72, 15.363], [0.934, 5.518, 15.362], [7.413, 11.07, 15.381], [5.559, 4.113, 15.385], [2.824, 6.279, 16.262], [1.899, 9.055, 16.264], [6.535, 7.663, 16.268], [4.659, 0.704, 16.274], [0.954, 11.846, 16.276], [3.741, 3.491, 16.279], [0.03, 2.097, 16.282], [7.458, 4.889, 16.285], [5.598, 10.444, 16.29], [7.074, 9.406, 16.748], [3.36, 8.019, 16.735], [7.996, 6.632, 16.748], [6.131, 12.196, 16.748], [2.428, 10.806, 16.738], [5.21, 2.454, 16.747], [1.493, 1.065, 16.751], [4.282, 5.245, 16.741], [0.576, 3.851, 16.749], [5.249, 8.788, 17.662], [1.54, 7.398, 17.659], [6.176, 6.011, 17.67], [4.315, 11.576, 17.669], [0.613, 10.18, 17.665], [3.388, 1.835, 17.667], [8.026, 0.44, 17.672], [2.466, 4.621, 17.67], [7.104, 3.226, 17.671], [7.069, 9.41, 18.588], [3.359, 8.019, 18.583], [7.998, 6.631, 18.59], [6.136, 12.196, 18.59], [2.43, 10.802, 18.584], [5.21, 2.453, 18.59], [1.497, 1.062, 18.591], [4.287, 5.24, 18.588], [0.574, 3.847, 18.59], [5.585, 10.443, 19.054], [1.876, 9.05, 19.052], [6.513, 7.662, 19.056], [4.655, 0.703, 19.056], [0.945, 11.835, 19.053], [3.73, 3.489, 19.056], [0.018, 2.096, 19.058], [2.802, 6.271, 19.056], [7.442, 4.879, 19.058], [7.407, 11.066, 19.977], [3.696, 9.672, 19.976], [8.337, 8.283, 19.978], [6.479, 1.323, 19.977], [2.767, 12.457, 19.976], [5.553, 4.107, 19.98], [1.842, 2.715, 19.979], [4.625, 6.89, 19.981], [0.914, 5.499, 19.98], [5.584, 10.446, 20.901], [1.874, 9.051, 20.9], [6.514, 7.664, 20.903], [4.657, 0.701, 20.901], [0.945, 11.837, 20.9], [3.732, 3.486, 20.904], [0.017, 2.097, 20.901], [2.803, 6.269, 20.904], [7.442, 4.879, 20.904], [7.065, 9.415, 21.368], [3.355, 8.021, 21.37], [7.995, 6.632, 21.37], [6.138, 12.198, 21.369], [2.426, 10.805, 21.365], [5.214, 2.454, 21.37], [1.498, 1.063, 21.364], [4.286, 5.238, 21.373], [0.574, 3.846, 21.369], [5.243, 8.798, 22.29], [1.534, 7.397, 22.29], [6.173, 6.014, 22.293], [4.318, 11.576, 22.287], [0.603, 10.183, 22.287], [3.393, 1.832, 22.288], [8.026, 0.444, 22.285], [2.466, 4.618, 22.294], [7.102, 3.229, 22.291], [7.055, 9.428, 23.213], [3.354, 8.017, 23.214], [7.99, 6.635, 23.212], [6.136, 12.199, 23.218], [2.424, 10.808, 23.206], [5.216, 2.448, 23.213], [1.494, 1.07, 23.201], [4.285, 5.242, 23.218], [0.576, 3.841, 23.21]]}, "structure_relaxed_in_r2scan": {"lattice_angstrom": [[8.351, 0.0, 0.0], [0.0, 12.527, 0.0], [-3.106, -3.737, 39.488]], "species": ["B", "B", "B", "B", "B", "B", "B", "B", "B", "Ru", "Ru", "Ru", "Ru", "Ru", "Ru", "Ru", "Ru", "Ru", "B", "B", "B", "B", "B", "B", "B", "B", "B", "B", "B", "B", "B", "B", "B", "B", "B", "B", "Ru", "Ru", "Ru", "Ru", "Ru", "Ru", "Ru", "Ru", "Ru", "Ga", "Ga", "Ga", "Ga", "Ga", "Sb", "Sb", "Sb", "Sb", "Sb", "Sb", "Ga", "Ga", "Ga", "Ga", "Ga", "Ga", "As", "As", "As", "As", "As", "As", "Ga", "Ga", "Ga", "Ga", "Ga", "Ga", "Sb", "Sb", "Sb", "Sb", "Sb", "Sb", "Ga", "Ga", "Ga", "Ga", "Ga", "Ga", "As", "As", "As", "As", "As", "As", "Ga", "Ga", "Ga", "Ga", "Ga", "Ga", "Sb", "Sb", "Sb", "Sb", "Sb", "Sb", "Ga", "Ga", "Ga", "Ga", "Ga", "Ga", "As", "As", "As", "As", "As", "As", "Ga", "Ga", "Ga", "Ga", "Ga", "Ga", "Sb", "Sb", "Sb", "Sb", "Sb", "Sb", "Ga", "Ga", "Ga", "Ga", "Ga", "Ga", "As", "As", "As", "As", "As", "As", "As", "Ga", "Ru", "Ga", "Ga", "Ga", "Ga", "Ga", "Ru", "Ru", "Ru", "Ru", "Ru", "Ru", "Ru", "Ru", "Ru", "B", "B", "B", "B", "B", "B", "B", "B", "B", "B", "B", "B", "B", "B", "B", "B", "B", "B", "Ru", "Ru", "Ru", "Ru", "Ru", "Ru", "Ru", "Ru", "Ru", "B", "B", "B", "B", "B", "B", "B", "B", "B", "B", "B", "B", "B", "B", "B", "B", "B", "B", "Ru", "Ru", "Ru", "Ru", "Ru", "Ru", "Ru", "Ru", "Ru", "B", "B", "B", "B", "B", "B", "B", "B", "B", "B", "B", "B", "B", "B", "B", "B", "B", "B", "Ru", "Ru", "Ru", "Ru", "Ru", "Ru", "Ru", "Ru", "Ru", "B", "B", "B", "B", "B", "B", "B", "B", "B", "B", "B", "B", "B", "B", "B", "B", "B", "B", "Ru", "Ru", "Ru", "Ru", "Ru", "Ru", "Ru", "Ru", "Ru", "B", "B", "B", "B", "B", "B", "B", "B", "B"], "cartesian_positions_angstrom": [[4.993, 0.259, -15.803], [2.212, 8.612, -15.811], [4.064, 3.052, -15.802], [6.854, 7.222, -15.8], [1.272, 11.414, -15.788], [7.787, 4.443, -15.788], [3.145, 5.825, -15.791], [5.918, 10.01, -15.788], [0.353, 1.66, -15.777], [5.9, 3.692, -14.914], [3.084, 12.062, -14.885], [4.024, 9.256, -14.902], [6.822, 0.897, -14.897], [4.971, 6.469, -14.895], [2.167, 2.311, -14.875], [0.326, 7.855, -14.901], [1.259, 5.081, -14.88], [7.733, 10.663, -14.88], [5.008, 0.235, -13.93], [4.073, 3.056, -13.921], [2.207, 8.578, -13.929], [6.846, 7.213, -13.907], [1.25, 11.401, -13.866], [7.783, 4.444, -13.89], [3.173, 5.822, -13.875], [5.933, 9.995, -13.879], [0.368, 1.659, -13.854], [5.548, 2.022, -13.546], [2.699, 10.366, -13.533], [4.634, 4.791, -13.507], [8.346, 6.193, -13.514], [3.717, 7.578, -13.508], [7.378, 8.959, -13.514], [1.819, 0.616, -13.455], [6.479, 11.753, -13.465], [0.913, 3.411, -13.441], [3.692, 1.343, -12.707], [4.546, 11.037, -12.709], [7.354, 2.755, -12.667], [0.846, 9.625, -12.686], [6.497, 5.546, -12.623], [8.278, -0.014, -12.58], [1.878, 6.908, -12.599], [2.759, 4.136, -12.62], [5.541, 8.314, -12.602], [2.463, 12.021, -11.323], [5.204, 3.598, -11.413], [3.07, 9.012, -11.501], [5.785, 0.44, -11.382], [0.474, 4.698, -11.353], [7.886, 7.496, -11.168], [4.07, 6.309, -10.824], [8.138, 1.737, -10.325], [5.262, 10.232, -10.272], [2.885, 2.314, -10.369], [0.222, 10.737, -10.289], [4.222, 0.043, -8.906], [4.038, 8.232, -8.792], [4.251, 4.234, -8.829], [0.074, 4.252, -8.897], [8.276, 8.521, -8.653], [8.329, -0.014, -8.329], [6.168, -0.007, -7.186], [6.344, 4.187, -7.406], [6.172, 8.31, -7.306], [2.181, 12.563, -7.235], [2.125, 4.229, -7.372], [2.03, 8.344, -7.3], [6.243, 10.394, -5.892], [6.268, 2.128, -5.911], [6.27, 6.229, -5.926], [2.087, 10.454, -5.905], [2.102, 2.149, -5.917], [2.085, 6.255, -5.914], [0.0, 10.439, -4.326], [8.351, 2.088, -4.326], [0.0, 6.264, -4.326], [4.176, 10.439, -4.326], [4.176, 2.088, -4.326], [4.176, 6.264, -4.326], [0.0, 0.0, -2.748], [8.351, 4.176, -2.748], [8.351, 8.351, -2.748], [4.176, 12.527, -2.748], [4.176, 4.176, -2.748], [4.176, 8.351, -2.748], [6.264, 0.0, -1.374], [6.264, 4.176, -1.374], [6.264, 8.351, -1.374], [2.088, 12.527, -1.374], [2.088, 4.176, -1.374], [2.088, 8.351, -1.374], [6.264, 10.439, 0.0], [6.264, 2.088, 0.0], [6.264, 6.264, 0.0], [2.088, 10.439, 0.0], [2.088, 2.088, 0.0], [2.088, 6.264, 0.0], [0.0, 10.439, 1.579], [8.351, 2.088, 1.579], [0.0, 6.264, 1.579], [4.176, 10.439, 1.579], [4.176, 2.088, 1.579], [4.176, 6.264, 1.579], [0.0, 0.0, 3.158], [8.351, 4.176, 3.158], [8.351, 8.351, 3.158], [4.176, 12.527, 3.158], [4.176, 4.176, 3.158], [4.176, 8.351, 3.158], [6.264, 0.0, 4.531], [6.264, 4.176, 4.531], [6.264, 8.351, 4.531], [2.088, 12.527, 4.531], [2.088, 4.176, 4.531], [2.088, 8.351, 4.531], [6.188, 10.437, 5.92], [6.295, 2.086, 5.965], [6.275, 6.25, 5.899], [2.074, 10.43, 5.842], [2.043, 2.123, 5.914], [2.125, 6.258, 5.937], [-0.001, 10.526, 7.391], [4.063, 10.298, 7.494], [4.13, 2.053, 7.473], [4.235, 6.071, 7.52], [0.013, 6.378, 7.511], [0.042, 2.263, 7.628], [3.989, 12.445, 8.959], [8.286, 0.037, 9.0], [4.265, 8.159, 9.054], [0.076, 8.515, 9.048], [4.38, 4.004, 9.221], [0.203, 4.44, 9.25], [6.118, 0.073, 10.018], [6.256, 8.885, 10.338], [2.141, 8.092, 10.44], [2.114, 3.923, 10.776], [6.867, 4.658, 11.138], [0.768, 11.799, 11.225], [3.072, 0.072, 11.267], [5.568, 1.861, 11.52], [4.544, 4.109, 11.616], [6.384, 11.019, 11.873], [3.804, 6.54, 11.958], [7.583, 7.623, 11.963], [2.939, 9.7, 12.013], [0.838, 2.287, 11.996], [1.508, 7.427, 13.046], [5.26, 8.724, 13.049], [3.401, 1.765, 13.104], [8.012, 0.378, 13.163], [0.53, 10.201, 13.15], [7.01, 3.233, 13.149], [6.151, 5.892, 13.176], [4.235, 11.517, 13.22], [2.383, 4.528, 13.218], [4.286, 5.194, 13.969], [3.406, 8.025, 13.927], [1.528, 1.1, 13.97], [5.219, 2.451, 13.977], [8.048, 6.623, 13.972], [7.09, 9.404, 13.972], [0.56, 3.84, 13.985], [2.412, 10.803, 14.017], [6.14, 12.185, 13.979], [1.888, 9.041, 14.356], [3.754, 3.474, 14.386], [2.817, 6.274, 14.366], [0.97, 11.86, 14.399], [4.689, 0.698, 14.398], [6.545, 7.636, 14.383], [7.48, 4.892, 14.424], [5.615, 10.406, 14.391], [0.023, 2.102, 14.415], [3.717, 9.681, 15.369], [4.645, 6.92, 15.374], [0.01, 8.298, 15.374], [6.5, 1.355, 15.385], [2.772, 12.516, 15.389], [1.856, 2.74, 15.402], [0.934, 5.531, 15.386], [7.418, 11.086, 15.398], [5.57, 4.128, 15.4], [2.824, 6.28, 16.275], [1.897, 9.052, 16.276], [6.535, 7.662, 16.28], [4.673, 0.711, 16.293], [0.961, 11.844, 16.29], [3.744, 3.493, 16.301], [0.034, 2.098, 16.299], [7.463, 4.884, 16.301], [5.6, 10.443, 16.291], [7.084, 9.41, 16.739], [3.363, 8.023, 16.735], [7.999, 6.638, 16.746], [6.138, 12.198, 16.745], [2.441, 10.809, 16.729], [5.214, 2.46, 16.752], [1.503, 1.074, 16.755], [4.285, 5.252, 16.74], [0.586, 3.858, 16.749], [5.26, 8.775, 17.676], [1.547, 7.385, 17.68], [6.185, 5.994, 17.694], [4.329, 11.563, 17.694], [0.622, 10.167, 17.682], [3.401, 1.821, 17.694], [8.038, 0.423, 17.69], [2.474, 4.614, 17.7], [7.115, 3.208, 17.692], [7.078, 9.416, 18.6], [3.367, 8.026, 18.601], [8.007, 6.636, 18.61], [6.15, 12.201, 18.609], [2.44, 10.806, 18.595], [5.22, 2.459, 18.612], [1.508, 1.061, 18.609], [4.296, 5.249, 18.609], [0.583, 3.85, 18.607], [5.6, 10.442, 19.053], [1.888, 9.052, 19.051], [6.526, 7.664, 19.056], [4.671, 0.702, 19.059], [0.96, 11.832, 19.053], [3.742, 3.49, 19.061], [0.032, 2.092, 19.058], [2.814, 6.275, 19.059], [7.455, 4.879, 19.06], [7.42, 11.086, 19.991], [3.71, 9.691, 19.987], [8.348, 8.306, 19.993], [6.493, 1.344, 19.992], [2.783, 12.471, 19.988], [5.564, 4.132, 19.995], [1.854, 2.732, 19.989], [4.636, 6.912, 19.995], [0.925, 5.517, 19.994], [5.598, 10.446, 20.922], [1.887, 9.055, 20.918], [6.525, 7.665, 20.924], [4.672, 0.698, 20.923], [0.961, 11.832, 20.92], [3.742, 3.488, 20.928], [0.033, 2.089, 20.923], [2.814, 6.27, 20.926], [7.454, 4.878, 20.928], [7.076, 9.42, 21.378], [3.364, 8.027, 21.374], [8.002, 6.636, 21.377], [6.15, 12.199, 21.377], [2.442, 10.807, 21.372], [5.22, 2.456, 21.371], [1.51, 1.063, 21.37], [4.29, 5.244, 21.38], [0.583, 3.846, 21.373], [5.254, 8.785, 22.292], [1.542, 7.386, 22.287], [6.182, 5.995, 22.296], [4.332, 11.568, 22.298], [0.62, 10.165, 22.293], [3.405, 1.814, 22.294], [8.041, 0.42, 22.293], [2.472, 4.602, 22.303], [7.115, 3.2, 22.297], [7.066, 9.43, 23.242], [3.36, 8.022, 23.233], [7.994, 6.642, 23.24], [6.148, 12.202, 23.247], [2.44, 10.807, 23.232], [5.222, 2.452, 23.234], [1.509, 1.067, 23.229], [4.293, 5.25, 23.244], [0.582, 3.84, 23.234]]}}, {"contact_face": "(011)", "contact_strains_percent": [2.9, -4.0], "area_angstrom2": 69.7, "formula": "As16B72Ga39Ru40Sb16", "electron_barrier_eV": 0.13, "hole_barrier_eV": 0.28, "interface_energy_J_per_m2": 1.17, "rough_electron_barriers_at_the_semiconductors_upper_and_lower_faces_from_the_field_in_its_middle_eV": [0.04, 0.23], "k_mesh": [4, 4, 1], "largest_force_eV_per_angstrom": 0.086, "relaxation_settled": true, "thickest_mixed_layer_angstrom": 0.0, "contact_atoms": 112, "contact_atoms_over_3.6_angstrom_from_the_semiconductors": 80, "structure_from_the_learned_potential": {"lattice_angstrom": [[8.351, 0.0, 0.0], [0.0, 8.351, 0.0], [-1.283, 0.79, 40.515]], "species": ["B", "B", "B", "B", "B", "B", "B", "B", "B", "B", "B", "B", "B", "B", "Ru", "B", "Ru", "Ru", "B", "Ru", "Ru", "Ru", "Ru", "Ru", "B", "B", "B", "B", "Ga", "Ga", "Ga", "Ga", "Ga", "Sb", "Sb", "Sb", "Sb", "Ga", "Ga", "Ga", "Ga", "As", "As", "As", "As", "Ga", "Ga", "Ga", "Ga", "Sb", "Sb", "Sb", "Sb", "Ga", "Ga", "Ga", "Ga", "As", "As", "As", "As", "Ga", "Ga", "Ga", "Ga", "Sb", "Sb", "Sb", "Sb", "Ga", "Ga", "Ga", "Ga", "As", "As", "As", "As", "Ga", "Ga", "Ga", "Ga", "Sb", "Sb", "Sb", "Sb", "Ga", "Ga", "Ga", "Ga", "As", "As", "As", "As", "Ga", "Ga", "Ga", "Ga", "Ga", "Ga", "B", "B", "B", "B", "Ru", "Ru", "Ru", "Ru", "Ru", "Ru", "Ru", "Ru", "B", "B", "B", "B", "B", "B", "B", "B", "B", "B", "B", "B", "B", "B", "B", "B", "Ru", "Ru", "Ru", "Ru", "Ru", "Ru", "Ru", "Ru", "B", "B", "B", "B", "B", "B", "B", "B", "B", "B", "B", "B", "B", "B", "B", "B", "Ru", "Ru", "Ru", "Ru", "Ru", "Ru", "Ru", "Ru", "B", "B", "B", "B", "B", "B", "B", "B", "B", "B", "B", "B", "B", "B", "B", "B", "Ru", "Ru", "Ru", "Ru", "Ru", "Ru", "Ru", "Ru"], "cartesian_positions_angstrom": [[4.301, 4.431, -16.6], [6.378, 2.324, -16.58], [0.124, 0.234, -16.564], [2.218, 6.514, -16.556], [7.016, 5.037, -15.896], [2.843, 0.886, -15.872], [0.737, 2.95, -15.887], [4.929, 7.143, -15.852], [7.322, 3.278, -15.388], [5.272, 5.373, -15.37], [1.083, 1.192, -15.365], [3.154, 7.48, -15.341], [1.727, 3.93, -14.644], [7.993, 6.03, -14.598], [3.82, 3.987, -14.594], [3.814, 1.92, -14.544], [8.025, 8.1, -14.512], [5.898, 1.861, -14.498], [5.954, 8.146, -14.469], [1.742, 6.037, -14.429], [0.314, 2.572, -13.849], [6.609, 4.616, -13.819], [2.415, 0.515, -13.807], [4.537, 6.723, -13.809], [4.517, 0.497, -13.679], [0.363, 4.658, -13.68], [6.644, 6.747, -13.627], [2.462, 2.673, -13.557], [2.81, 4.81, -12.45], [1.002, 7.394, -12.379], [6.162, 2.686, -12.153], [2.194, 1.893, -11.575], [6.218, 5.682, -11.569], [8.238, 2.114, -10.375], [3.962, 6.124, -10.332], [4.372, 2.08, -10.21], [8.335, 6.35, -10.184], [4.172, 8.294, -8.712], [0.099, 4.138, -8.707], [8.253, 0.087, -8.646], [4.205, 4.141, -8.615], [6.215, 8.343, -7.254], [6.325, 4.202, -7.31], [2.061, 0.023, -7.336], [2.119, 4.162, -7.263], [6.271, 6.255, -5.896], [6.259, 2.116, -5.91], [2.082, 6.286, -5.922], [2.09, 2.075, -5.903], [8.351, 6.264, -4.326], [0.0, 2.088, -4.326], [4.176, 6.264, -4.326], [4.176, 2.088, -4.326], [0.0, 0.0, -2.748], [0.0, 4.176, -2.748], [4.176, 0.0, -2.748], [4.176, 4.176, -2.748], [6.264, 8.351, -1.374], [6.264, 4.176, -1.374], [2.088, 0.0, -1.374], [2.088, 4.176, -1.374], [6.264, 6.264, 0.0], [6.264, 2.088, 0.0], [2.088, 6.264, 0.0], [2.088, 2.088, 0.0], [8.351, 6.264, 1.579], [0.0, 2.088, 1.579], [4.176, 6.264, 1.579], [4.176, 2.088, 1.579], [0.0, 0.0, 3.158], [0.0, 4.176, 3.158], [4.176, 0.0, 3.158], [4.176, 4.176, 3.158], [6.264, 8.351, 4.531], [6.264, 4.176, 4.531], [2.088, 0.0, 4.531], [2.088, 4.176, 4.531], [6.274, 6.265, 5.9], [6.252, 2.088, 5.906], [2.076, 6.263, 5.906], [2.099, 2.089, 5.9], [0.006, 2.139, 7.481], [4.182, 6.315, 7.481], [8.346, 6.202, 7.518], [4.17, 2.026, 7.518], [4.197, 4.19, 8.948], [0.021, 0.014, 8.949], [8.335, 4.144, 9.204], [4.16, 8.32, 9.204], [2.223, 4.169, 10.448], [6.399, -0.007, 10.449], [6.131, 4.181, 10.472], [1.955, 0.005, 10.472], [6.56, 6.244, 11.708], [2.383, 2.069, 11.708], [5.12, 3.051, 12.458], [0.944, 7.227, 12.458], [3.02, 5.222, 12.538], [7.197, 1.048, 12.538], [1.451, 1.594, 13.731], [5.627, 5.77, 13.732], [3.589, 7.872, 13.846], [7.765, 3.696, 13.847], [7.758, 5.797, 13.948], [3.583, 1.621, 13.948], [1.488, 3.677, 14.001], [5.663, 7.853, 14.001], [6.37, 2.304, 14.561], [2.194, 6.479, 14.56], [4.269, 4.381, 14.586], [0.093, 0.205, 14.585], [2.181, 0.236, 14.705], [6.357, 4.411, 14.706], [0.111, 2.288, 14.751], [4.287, 6.464, 14.75], [0.759, 5.063, 15.5], [4.935, 0.888, 15.5], [2.865, 2.952, 15.508], [7.04, 7.128, 15.507], [3.186, 1.197, 16.013], [7.361, 5.372, 16.013], [1.095, 3.29, 16.027], [5.27, 7.466, 16.026], [5.898, 1.831, 16.696], [3.813, 3.915, 16.697], [7.989, 8.091, 16.696], [1.722, 6.007, 16.694], [3.865, 6.061, 16.985], [1.78, 8.148, 16.979], [5.956, 3.972, 16.98], [8.042, 1.884, 16.986], [6.614, 6.718, 17.58], [4.527, 0.455, 17.583], [0.351, 4.63, 17.582], [2.439, 2.542, 17.582], [6.666, 0.509, 17.837], [4.579, 2.595, 17.836], [0.403, 6.771, 17.833], [2.49, 4.685, 17.835], [5.204, 5.312, 18.546], [3.119, 7.401, 18.548], [7.293, 3.222, 18.548], [1.031, 1.136, 18.548], [3.446, 5.641, 19.043], [1.362, 7.728, 19.039], [5.536, 3.552, 19.041], [7.624, 1.463, 19.045], [6.16, 6.268, 19.76], [4.074, 0.004, 19.763], [8.248, 4.178, 19.761], [1.987, 2.09, 19.763], [2.036, 4.23, 20.018], [8.299, 6.319, 20.014], [4.126, 2.141, 20.022], [6.214, 0.055, 20.022], [4.788, 4.898, 20.619], [2.702, 6.986, 20.619], [6.877, 2.806, 20.621], [0.617, 0.719, 20.621], [4.841, 7.036, 20.883], [2.754, 0.771, 20.888], [6.928, 4.946, 20.874], [0.664, 2.857, 20.881], [3.376, 3.482, 21.597], [1.288, 5.577, 21.593], [5.464, 1.392, 21.605], [7.559, 7.658, 21.598], [1.617, 3.816, 22.089], [7.885, 5.899, 22.083], [3.71, 1.724, 22.096], [5.801, 7.989, 22.095], [4.338, 4.447, 22.8], [2.243, 6.54, 22.804], [6.426, 2.348, 22.81], [0.168, 0.263, 22.812], [0.215, 2.404, 23.064], [6.481, 4.488, 23.054], [2.308, 0.326, 23.082], [4.39, 6.597, 23.067], [2.958, 3.063, 23.65], [0.865, 5.154, 23.648], [5.044, 0.971, 23.664], [7.142, 7.231, 23.655]]}, "structure_relaxed_in_r2scan": {"lattice_angstrom": [[8.351, 0.0, 0.0], [0.0, 8.351, 0.0], [-1.334, 0.729, 40.534]], "species": ["B", "B", "B", "B", "B", "B", "B", "B", "B", "B", "B", "B", "B", "B", "Ru", "B", "Ru", "Ru", "B", "Ru", "Ru", "Ru", "Ru", "Ru", "B", "B", "B", "B", "Ga", "Ga", "Ga", "Ga", "Ga", "Sb", "Sb", "Sb", "Sb", "Ga", "Ga", "Ga", "Ga", "As", "As", "As", "As", "Ga", "Ga", "Ga", "Ga", "Sb", "Sb", "Sb", "Sb", "Ga", "Ga", "Ga", "Ga", "As", "As", "As", "As", "Ga", "Ga", "Ga", "Ga", "Sb", "Sb", "Sb", "Sb", "Ga", "Ga", "Ga", "Ga", "As", "As", "As", "As", "Ga", "Ga", "Ga", "Ga", "Sb", "Sb", "Sb", "Sb", "Ga", "Ga", "Ga", "Ga", "As", "As", "As", "As", "Ga", "Ga", "Ga", "Ga", "Ga", "Ga", "B", "B", "B", "B", "Ru", "Ru", "Ru", "Ru", "Ru", "Ru", "Ru", "Ru", "B", "B", "B", "B", "B", "B", "B", "B", "B", "B", "B", "B", "B", "B", "B", "B", "Ru", "Ru", "Ru", "Ru", "Ru", "Ru", "Ru", "Ru", "B", "B", "B", "B", "B", "B", "B", "B", "B", "B", "B", "B", "B", "B", "B", "B", "Ru", "Ru", "Ru", "Ru", "Ru", "Ru", "Ru", "Ru", "B", "B", "B", "B", "B", "B", "B", "B", "B", "B", "B", "B", "B", "B", "B", "B", "Ru", "Ru", "Ru", "Ru", "Ru", "Ru", "Ru", "Ru"], "cartesian_positions_angstrom": [[4.344, 4.464, -16.6], [6.416, 2.366, -16.603], [0.159, 0.278, -16.581], [2.255, 6.559, -16.562], [7.052, 5.07, -15.906], [2.881, 0.924, -15.881], [0.767, 2.988, -15.904], [4.973, 7.184, -15.856], [7.342, 3.298, -15.403], [5.299, 5.398, -15.37], [1.099, 1.217, -15.38], [3.194, 7.505, -15.345], [1.763, 3.947, -14.651], [8.008, 6.061, -14.574], [3.85, 4.002, -14.607], [3.828, 1.945, -14.482], [8.041, 8.122, -14.557], [5.915, 1.875, -14.572], [5.985, 8.172, -14.396], [1.768, 6.063, -14.485], [0.333, 2.6, -13.889], [6.637, 4.624, -13.834], [2.414, 0.516, -13.834], [4.556, 6.707, -13.834], [4.527, 0.507, -13.705], [0.399, 4.685, -13.69], [6.685, 6.776, -13.568], [2.466, 2.703, -13.519], [2.838, 4.875, -12.481], [0.965, 7.411, -12.411], [6.191, 2.657, -12.182], [2.079, 1.861, -11.586], [6.207, 5.721, -11.581], [8.165, 2.074, -10.331], [3.946, 6.128, -10.328], [4.316, 2.079, -10.286], [8.355, 6.334, -10.206], [4.159, 8.323, -8.736], [0.091, 4.125, -8.714], [8.222, 0.048, -8.632], [4.2, 4.115, -8.632], [6.187, 8.317, -7.246], [6.319, 4.188, -7.315], [2.049, 0.014, -7.345], [2.112, 4.148, -7.264], [6.265, 6.233, -5.895], [6.256, 2.099, -5.919], [2.084, 6.279, -5.931], [2.09, 2.059, -5.907], [8.351, 6.264, -4.326], [0.0, 2.088, -4.326], [4.176, 6.264, -4.326], [4.176, 2.088, -4.326], [0.0, 0.0, -2.748], [0.0, 4.176, -2.748], [4.176, 0.0, -2.748], [4.176, 4.176, -2.748], [6.264, 8.351, -1.374], [6.264, 4.176, -1.374], [2.088, 0.0, -1.374], [2.088, 4.176, -1.374], [6.264, 6.264, 0.0], [6.264, 2.088, 0.0], [2.088, 6.264, 0.0], [2.088, 2.088, 0.0], [8.351, 6.264, 1.579], [0.0, 2.088, 1.579], [4.176, 6.264, 1.579], [4.176, 2.088, 1.579], [0.0, 0.0, 3.158], [0.0, 4.176, 3.158], [4.176, 0.0, 3.158], [4.176, 4.176, 3.158], [6.264, 8.351, 4.531], [6.264, 4.176, 4.531], [2.088, 0.0, 4.531], [2.088, 4.176, 4.531], [6.302, 6.273, 5.904], [6.278, 2.084, 5.92], [2.102, 6.26, 5.92], [2.127, 2.098, 5.903], [0.042, 2.187, 7.474], [4.218, 6.363, 7.474], [8.371, 6.22, 7.519], [4.195, 2.044, 7.519], [4.259, 4.229, 8.92], [0.083, 0.054, 8.919], [8.342, 4.179, 9.228], [4.165, 8.355, 9.228], [2.275, 4.218, 10.367], [6.451, 0.044, 10.368], [6.14, 4.238, 10.509], [1.963, 0.063, 10.509], [6.529, 6.349, 11.74], [2.355, 2.173, 11.741], [5.091, 3.038, 12.479], [0.915, 7.215, 12.48], [2.875, 5.164, 12.569], [7.049, 0.988, 12.572], [1.419, 1.562, 13.7], [5.592, 5.738, 13.697], [3.569, 7.832, 13.841], [7.745, 3.659, 13.842], [7.756, 5.769, 13.965], [3.582, 1.588, 13.965], [1.485, 3.624, 14.026], [5.66, 7.8, 14.027], [6.347, 2.279, 14.614], [2.172, 6.451, 14.612], [4.242, 4.35, 14.585], [0.067, 0.176, 14.591], [2.154, 0.206, 14.666], [6.329, 4.384, 14.664], [0.083, 2.253, 14.737], [4.259, 6.429, 14.738], [0.751, 5.017, 15.507], [4.927, 0.842, 15.51], [2.85, 2.922, 15.518], [7.025, 7.098, 15.517], [3.166, 1.162, 16.028], [7.34, 5.337, 16.026], [1.075, 3.26, 16.057], [5.25, 7.436, 16.058], [5.871, 1.8, 16.707], [3.794, 3.883, 16.7], [7.969, 8.056, 16.701], [1.694, 5.975, 16.705], [3.841, 6.026, 16.986], [1.758, 8.122, 16.985], [5.934, 3.947, 16.986], [8.018, 1.846, 16.986], [6.592, 6.678, 17.602], [4.502, 0.419, 17.614], [0.324, 4.593, 17.61], [2.416, 2.505, 17.604], [6.639, 0.468, 17.844], [4.553, 2.561, 17.844], [0.378, 6.735, 17.841], [2.463, 4.645, 17.842], [5.181, 5.28, 18.548], [3.094, 7.367, 18.545], [7.269, 3.188, 18.547], [1.008, 1.103, 18.547], [3.428, 5.616, 19.056], [1.343, 7.704, 19.052], [5.516, 3.529, 19.056], [7.606, 1.438, 19.056], [6.139, 6.244, 19.772], [4.052, -0.021, 19.776], [8.228, 4.153, 19.77], [1.966, 2.064, 19.775], [2.019, 4.209, 20.031], [8.282, 6.298, 20.028], [4.104, 2.122, 20.033], [6.196, 0.035, 20.036], [4.767, 4.868, 20.63], [2.681, 6.952, 20.627], [6.854, 2.778, 20.632], [0.593, 0.688, 20.629], [4.823, 7.012, 20.892], [2.734, 0.744, 20.899], [6.911, 4.924, 20.883], [0.645, 2.833, 20.89], [3.354, 3.458, 21.608], [1.267, 5.552, 21.61], [5.443, 1.365, 21.617], [7.539, 7.63, 21.614], [1.6, 3.8, 22.114], [7.87, 5.882, 22.106], [3.693, 1.702, 22.115], [5.788, 7.971, 22.121], [4.324, 4.429, 22.815], [2.237, 6.521, 22.817], [6.417, 2.334, 22.822], [0.156, 0.247, 22.822], [0.212, 2.38, 23.062], [6.463, 4.475, 23.041], [2.293, 0.306, 23.08], [4.376, 6.585, 23.071], [2.931, 3.038, 23.67], [0.85, 5.147, 23.677], [5.029, 0.951, 23.687], [7.132, 7.205, 23.679]]}}, {"contact_face": "(010)", "contact_strains_percent": [2.9, -2.5], "area_angstrom2": 69.7, "formula": "As15B60Ga33Ru36Sb16", "electron_barrier_eV": 0.14, "hole_barrier_eV": 0.27, "interface_energy_J_per_m2": 1.44, "rough_electron_barriers_at_the_semiconductors_upper_and_lower_faces_from_the_field_in_its_middle_eV": [0.25, 0.04], "depth_of_the_deepest_atom_whose_bonding_differs_from_the_bulks_angstrom": 4.5, "k_mesh": [4, 2, 1], "largest_force_eV_per_angstrom": 0.061, "relaxation_settled": true, "thickest_mixed_layer_angstrom": 0.0, "contact_atoms": 96, "contact_atoms_over_3.6_angstrom_from_the_semiconductors": 57, "structure_from_the_learned_potential": {"lattice_angstrom": [[4.176, 4.176, 0.0], [-8.351, 8.351, 0.0], [5.964, -2.074, 35.582]], "species": ["B", "B", "B", "B", "B", "B", "Ru", "Ru", "Ru", "Ru", "Ru", "Ru", "B", "B", "B", "B", "B", "B", "B", "B", "B", "B", "B", "B", "Ru", "Ru", "Ru", "Ru", "Ru", "Ru", "Ga", "Ga", "Sb", "Sb", "Ga", "Sb", "Sb", "Ga", "Ga", "Ga", "Ga", "Ga", "As", "As", "As", "As", "Ga", "Ga", "Ga", "Ga", "Sb", "Sb", "Sb", "Sb", "Ga", "Ga", "Ga", "Ga", "As", "As", "As", "As", "Ga", "Ga", "Ga", "Ga", "Sb", "Sb", "Sb", "Sb", "Ga", "Ga", "Ga", "Ga", "As", "As", "As", "As", "Ga", "Ga", "Ga", "Ga", "Sb", "Sb", "Sb", "Sb", "Ga", "Ga", "As", "As", "As", "Ga", "Ga", "Ga", "Ru", "Ru", "Ru", "Ru", "Ru", "Ru", "B", "B", "B", "B", "B", "B", "B", "B", "B", "B", "B", "B", "Ru", "Ru", "Ru", "Ru", "Ru", "Ru", "B", "B", "B", "B", "B", "B", "B", "B", "B", "B", "B", "B", "Ru", "Ru", "Ru", "Ru", "Ru", "Ru", "B", "B", "B", "B", "B", "B", "B", "B", "B", "B", "B", "B", "Ru", "Ru", "Ru", "Ru", "Ru", "Ru", "B", "B", "B", "B", "B", "B"], "cartesian_positions_angstrom": [[1.408, 2.818, -15.938], [-4.145, 8.381, -15.925], [-0.68, 0.731, -15.932], [-6.24, 6.288, -15.903], [-1.365, 5.603, -15.903], [-3.458, 3.518, -15.89], [-5.581, 9.808, -15.028], [-7.674, 7.711, -15.021], [-2.795, 7.037, -14.985], [-0.013, 4.247, -14.992], [-4.898, 4.934, -14.973], [-2.102, 2.163, -14.974], [-0.697, 0.732, -14.064], [-4.172, 8.401, -14.046], [1.412, 2.82, -14.053], [-1.352, 5.6, -14.0], [-6.255, 6.29, -13.961], [-3.458, 3.514, -13.954], [-5.157, 11.442, -13.694], [-7.213, 9.363, -13.699], [-4.487, 6.62, -13.635], [-2.353, 8.671, -13.589], [0.431, 5.894, -13.611], [-1.659, 3.792, -13.602], [-3.082, 5.258, -12.823], [1.85, 4.44, -12.759], [-3.776, 10.057, -12.749], [-0.207, 2.355, -12.755], [-0.948, 7.26, -12.7], [-5.86, 7.992, -12.736], [-4.18, 12.563, -11.687], [-1.237, 4.342, -11.448], [-3.465, 7.669, -11.307], [-6.254, 10.561, -11.128], [-4.365, 4.715, -10.795], [0.582, 6.09, -10.516], [-2.544, 10.688, -10.4], [-0.754, 2.092, -10.204], [-4.043, 8.713, -8.777], [0.006, 0.086, -8.801], [-0.096, 4.009, -8.711], [-4.16, 4.175, -8.48], [-2.094, 8.327, -7.234], [-6.231, 8.425, -7.401], [2.074, 4.104, -7.375], [-2.08, 4.185, -7.214], [-2.094, 6.267, -5.853], [-6.256, 6.316, -5.936], [-6.264, 10.433, -5.917], [2.086, 6.197, -5.926], [0.0, 6.264, -4.326], [-4.176, 6.264, -4.326], [-4.176, 10.439, -4.326], [0.0, 2.088, -4.326], [-4.176, 4.176, -2.748], [-4.176, 8.351, -2.748], [0.0, 0.0, -2.748], [0.0, 4.176, -2.748], [-2.088, 8.351, -1.374], [-6.264, 8.351, -1.374], [2.088, 4.176, -1.374], [-2.088, 4.176, -1.374], [-2.088, 6.264, 0.0], [-6.264, 6.264, 0.0], [-6.264, 10.439, 0.0], [2.088, 6.264, 0.0], [0.0, 6.264, 1.579], [-4.176, 6.264, 1.579], [-4.176, 10.439, 1.579], [0.0, 2.088, 1.579], [-4.176, 4.176, 3.158], [-4.176, 8.351, 3.158], [0.0, 0.0, 3.158], [0.0, 4.176, 3.158], [-2.088, 8.351, 4.531], [-6.264, 8.351, 4.531], [2.088, 4.176, 4.531], [-2.088, 4.176, 4.531], [-2.118, 6.243, 5.962], [-6.251, 6.262, 5.925], [-6.207, 10.43, 5.896], [2.083, 6.269, 5.894], [0.008, 2.509, 7.372], [0.039, 5.709, 7.524], [-4.167, 10.65, 7.551], [-4.221, 6.385, 7.61], [0.253, 0.581, 9.166], [-3.038, 8.906, 9.346], [-5.865, 7.852, 9.528], [-1.073, 7.258, 9.536], [-1.148, 3.072, 10.021], [0.854, 5.174, 10.162], [-4.01, 5.745, 10.223], [-4.918, 10.839, 10.383], [-2.336, 10.522, 11.388], [3.124, 5.011, 11.384], [-1.672, 5.652, 11.379], [1.021, 2.91, 11.423], [0.406, 7.682, 11.449], [-4.451, 8.42, 11.437], [-3.761, 11.93, 12.252], [-0.985, 9.116, 12.274], [-3.066, 7.026, 12.264], [-5.87, 9.815, 12.291], [-0.322, 4.249, 12.352], [1.791, 6.327, 12.378], [-6.161, 8.031, 12.655], [-1.277, 7.312, 12.67], [-4.024, 10.109, 12.701], [-3.346, 5.219, 12.722], [1.494, 4.522, 12.733], [-0.587, 2.441, 12.738], [-7.498, 9.375, 13.659], [-5.403, 11.472, 13.66], [-2.619, 8.676, 13.658], [-4.713, 6.587, 13.672], [-1.944, 3.806, 13.708], [0.143, 5.883, 13.716], [-6.148, 8.018, 14.576], [-4.057, 10.108, 14.58], [-1.281, 7.32, 14.588], [-3.371, 5.236, 14.6], [-0.58, 2.436, 14.611], [1.505, 4.525, 14.611], [-5.849, 9.809, 15.043], [-3.065, 7.025, 15.049], [-0.281, 4.229, 15.072], [-3.758, 11.901, 15.045], [-0.977, 9.108, 15.05], [1.802, 6.317, 15.072], [-4.5, 8.458, 15.969], [-1.718, 5.668, 15.982], [1.066, 2.873, 15.988], [-2.412, 10.544, 15.97], [0.368, 7.754, 15.985], [3.153, 4.962, 15.988], [-5.851, 9.805, 16.903], [-3.075, 7.022, 16.896], [-0.286, 4.231, 16.912], [-3.764, 11.892, 16.904], [-0.988, 9.109, 16.898], [1.8, 6.318, 16.911], [-6.142, 8.009, 17.357], [-3.362, 5.222, 17.35], [-0.573, 2.43, 17.363], [-4.053, 10.094, 17.359], [-1.274, 7.307, 17.352], [1.515, 4.516, 17.367], [-7.488, 9.359, 18.296], [-4.716, 6.574, 18.273], [-1.926, 3.788, 18.273], [-5.401, 11.444, 18.291], [-2.63, 8.66, 18.274], [0.161, 5.871, 18.282], [-6.139, 8.006, 19.217], [-3.365, 5.219, 19.189], [-0.578, 2.44, 19.211], [-4.057, 10.092, 19.221], [-1.281, 7.304, 19.192], [1.508, 4.516, 19.217]]}, "structure_relaxed_in_r2scan": {"lattice_angstrom": [[4.176, 4.176, 0.0], [-8.351, 8.351, 0.0], [5.985, -1.973, 35.592]], "species": ["B", "B", "B", "B", "B", "B", "Ru", "Ru", "Ru", "Ru", "Ru", "Ru", "B", "B", "B", "B", "B", "B", "B", "B", "B", "B", "B", "B", "Ru", "Ru", "Ru", "Ru", "Ru", "Ru", "Ga", "Ga", "Sb", "Sb", "Ga", "Sb", "Sb", "Ga", "Ga", "Ga", "Ga", "Ga", "As", "As", "As", "As", "Ga", "Ga", "Ga", "Ga", "Sb", "Sb", "Sb", "Sb", "Ga", "Ga", "Ga", "Ga", "As", "As", "As", "As", "Ga", "Ga", "Ga", "Ga", "Sb", "Sb", "Sb", "Sb", "Ga", "Ga", "Ga", "Ga", "As", "As", "As", "As", "Ga", "Ga", "Ga", "Ga", "Sb", "Sb", "Sb", "Sb", "Ga", "Ga", "As", "As", "As", "Ga", "Ga", "Ga", "Ru", "Ru", "Ru", "Ru", "Ru", "Ru", "B", "B", "B", "B", "B", "B", "B", "B", "B", "B", "B", "B", "Ru", "Ru", "Ru", "Ru", "Ru", "Ru", "B", "B", "B", "B", "B", "B", "B", "B", "B", "B", "B", "B", "Ru", "Ru", "Ru", "Ru", "Ru", "Ru", "B", "B", "B", "B", "B", "B", "B", "B", "B", "B", "B", "B", "Ru", "Ru", "Ru", "Ru", "Ru", "Ru", "B", "B", "B", "B", "B", "B"], "cartesian_positions_angstrom": [[1.341, 2.783, -15.949], [-4.208, 8.349, -15.932], [-0.748, 0.695, -15.942], [-6.304, 6.256, -15.906], [-1.426, 5.575, -15.914], [-3.521, 3.48, -15.897], [-5.645, 9.774, -15.05], [-7.749, 7.672, -15.035], [-2.842, 7.017, -14.994], [-0.075, 4.214, -15.001], [-4.97, 4.895, -14.974], [-2.162, 2.128, -14.973], [-0.754, 0.681, -14.047], [-4.23, 8.363, -14.028], [1.354, 2.78, -14.044], [-1.401, 5.572, -14.001], [-6.322, 6.252, -13.96], [-3.511, 3.482, -13.956], [-5.221, 11.411, -13.705], [-7.278, 9.313, -13.712], [-4.554, 6.588, -13.646], [-2.409, 8.645, -13.594], [0.384, 5.862, -13.604], [-1.712, 3.755, -13.616], [-3.132, 5.235, -12.83], [1.779, 4.407, -12.746], [-3.864, 10.028, -12.743], [-0.266, 2.315, -12.758], [-1.029, 7.248, -12.689], [-5.939, 7.979, -12.75], [-4.262, 12.55, -11.613], [-1.329, 4.264, -11.409], [-3.482, 7.596, -11.316], [-6.232, 10.468, -11.176], [-4.403, 4.598, -10.792], [0.644, 5.976, -10.62], [-2.594, 10.66, -10.416], [-0.714, 2.144, -10.127], [-4.014, 8.754, -8.795], [0.018, 0.076, -8.808], [-0.08, 4.123, -8.702], [-4.116, 4.266, -8.448], [-2.079, 8.34, -7.223], [-6.213, 8.421, -7.416], [2.09, 4.118, -7.365], [-2.037, 4.215, -7.168], [-2.093, 6.294, -5.836], [-6.253, 6.33, -5.934], [-6.261, 10.432, -5.923], [2.096, 6.199, -5.92], [0.0, 6.264, -4.326], [-4.176, 6.264, -4.326], [-4.176, 10.439, -4.326], [0.0, 2.088, -4.326], [-4.176, 4.176, -2.748], [-4.176, 8.351, -2.748], [0.0, 0.0, -2.748], [0.0, 4.176, -2.748], [-2.088, 8.351, -1.374], [-6.264, 8.351, -1.374], [2.088, 4.176, -1.374], [-2.088, 4.176, -1.374], [-2.088, 6.264, 0.0], [-6.264, 6.264, 0.0], [-6.264, 10.439, 0.0], [2.088, 6.264, 0.0], [0.0, 6.264, 1.579], [-4.176, 6.264, 1.579], [-4.176, 10.439, 1.579], [0.0, 2.088, 1.579], [-4.176, 4.176, 3.158], [-4.176, 8.351, 3.158], [0.0, 0.0, 3.158], [0.0, 4.176, 3.158], [-2.088, 8.351, 4.531], [-6.264, 8.351, 4.531], [2.088, 4.176, 4.531], [-2.088, 4.176, 4.531], [-2.123, 6.245, 5.997], [-6.273, 6.27, 5.945], [-6.184, 10.419, 5.869], [2.072, 6.248, 5.873], [0.036, 2.542, 7.268], [0.079, 5.545, 7.515], [-4.174, 10.574, 7.584], [-4.239, 6.171, 7.636], [0.611, 1.274, 9.507], [-3.058, 8.897, 9.403], [-5.877, 7.852, 9.465], [-1.106, 7.214, 9.578], [-1.526, 3.288, 10.064], [0.868, 5.184, 10.156], [-4.066, 5.897, 10.338], [-4.904, 11.092, 10.283], [-2.378, 10.57, 11.39], [3.13, 5.091, 11.427], [-1.69, 5.617, 11.445], [1.032, 2.941, 11.453], [0.401, 7.741, 11.465], [-4.486, 8.409, 11.475], [-3.821, 11.977, 12.259], [-1.019, 9.141, 12.302], [-3.084, 7.046, 12.303], [-5.905, 9.887, 12.277], [-0.32, 4.292, 12.409], [1.778, 6.4, 12.412], [-6.212, 8.084, 12.667], [-1.323, 7.364, 12.684], [-4.098, 10.159, 12.661], [-3.385, 5.252, 12.756], [1.476, 4.607, 12.737], [-0.61, 2.517, 12.757], [-7.544, 9.414, 13.694], [-5.444, 11.522, 13.672], [-2.666, 8.723, 13.674], [-4.754, 6.624, 13.692], [-1.968, 3.858, 13.763], [0.121, 5.94, 13.74], [-6.179, 8.061, 14.598], [-4.094, 10.157, 14.586], [-1.316, 7.372, 14.611], [-3.406, 5.282, 14.635], [-0.605, 2.487, 14.652], [1.484, 4.577, 14.641], [-5.887, 9.863, 15.026], [-3.109, 7.08, 15.044], [-0.312, 4.295, 15.079], [-3.8, 11.948, 15.037], [-1.025, 9.16, 15.05], [1.765, 6.374, 15.081], [-4.535, 8.512, 15.981], [-1.752, 5.726, 15.998], [1.038, 2.93, 16.005], [-2.451, 10.594, 15.984], [0.333, 7.808, 16.003], [3.126, 5.016, 16.007], [-5.885, 9.859, 16.924], [-3.11, 7.081, 16.92], [-0.317, 4.291, 16.938], [-3.798, 11.946, 16.932], [-1.027, 9.164, 16.926], [1.767, 6.373, 16.943], [-6.177, 8.065, 17.354], [-3.398, 5.278, 17.35], [-0.605, 2.489, 17.361], [-4.091, 10.148, 17.36], [-1.31, 7.362, 17.359], [1.48, 4.574, 17.377], [-7.525, 9.418, 18.301], [-4.753, 6.635, 18.28], [-1.961, 3.848, 18.28], [-5.441, 11.501, 18.302], [-2.671, 8.719, 18.285], [0.124, 5.928, 18.301], [-6.17, 8.063, 19.247], [-3.4, 5.272, 19.212], [-0.609, 2.5, 19.231], [-4.092, 10.15, 19.251], [-1.316, 7.356, 19.225], [1.479, 4.569, 19.259]]}}, {"contact_face": "(010)", "contact_strains_percent": [3.4, -2.9], "area_angstrom2": 69.7, "formula": "As16B60Ga37Ru37Sb18", "electron_barrier_eV": 0.02, "hole_barrier_eV": 0.39, "interface_energy_J_per_m2": 1.27, "rough_electron_barriers_at_the_semiconductors_upper_and_lower_faces_from_the_field_in_its_middle_eV": [0.29, -0.26], "k_mesh": [4, 4, 1], "largest_force_eV_per_angstrom": 0.076, "relaxation_settled": true, "thickest_mixed_layer_angstrom": 0.3, "contact_atoms": 97, "contact_atoms_over_3.6_angstrom_from_the_semiconductors": 59, "structure_from_the_learned_potential": {"lattice_angstrom": [[8.351, 0.0, 0.0], [0.0, 8.351, 0.0], [0.003, -3.595, 38.418]], "species": ["B", "B", "B", "B", "B", "B", "Ru", "Ru", "Ru", "Ru", "Ru", "Ru", "B", "B", "B", "B", "B", "B", "B", "B", "B", "B", "B", "B", "Ru", "Ru", "Ru", "Ru", "Ru", "Ru", "Ga", "Ga", "Ru", "Ga", "Ga", "Sb", "Sb", "Sb", "Sb", "Ga", "Ga", "Ga", "Ga", "As", "As", "As", "As", "Ga", "Ga", "Ga", "Ga", "Sb", "Sb", "Sb", "Sb", "Ga", "Ga", "Ga", "Ga", "As", "As", "As", "As", "Ga", "Ga", "Ga", "Ga", "Sb", "Sb", "Sb", "Sb", "Ga", "Ga", "Ga", "Ga", "As", "As", "As", "As", "Ga", "Ga", "Ga", "Ga", "Sb", "Sb", "Sb", "Sb", "Ga", "Ga", "Ga", "Ga", "As", "As", "As", "As", "Ga", "Ga", "Ga", "Ga", "Ga", "Sb", "Sb", "Ru", "Ru", "Ru", "Ru", "Ru", "Ru", "B", "B", "B", "B", "B", "B", "B", "B", "B", "B", "B", "B", "Ru", "Ru", "Ru", "Ru", "Ru", "Ru", "B", "B", "B", "B", "B", "B", "B", "B", "B", "B", "B", "B", "Ru", "Ru", "Ru", "Ru", "Ru", "Ru", "B", "B", "B", "B", "B", "B", "B", "B", "B", "B", "B", "B", "Ru", "Ru", "Ru", "Ru", "Ru", "Ru", "B", "B", "B", "B", "B", "B"], "cartesian_positions_angstrom": [[-0.002, 3.649, -16.036], [-0.003, 7.815, -16.038], [2.786, 7.826, -16.017], [5.56, 7.827, -16.017], [2.782, 3.653, -15.991], [5.564, 3.654, -15.992], [-0.003, 1.465, -15.153], [-0.003, 5.655, -15.149], [2.777, 1.489, -15.117], [5.568, 1.49, -15.116], [5.565, 5.657, -15.09], [2.778, 5.656, -15.089], [-0.002, 3.599, -14.231], [2.783, 7.797, -14.213], [5.566, 7.798, -14.212], [-0.002, 7.798, -14.213], [2.78, 3.651, -14.164], [5.567, 3.653, -14.164], [6.975, 0.581, -13.721], [1.369, 0.581, -13.72], [4.173, 0.632, -13.7], [7.039, 4.761, -13.647], [1.302, 4.761, -13.644], [4.172, 4.828, -13.632], [6.972, 2.612, -12.948], [1.378, 2.608, -12.949], [1.358, 6.869, -12.914], [6.991, 6.866, -12.912], [4.176, 6.972, -12.84], [4.176, 2.834, -12.777], [5.783, 0.518, -11.789], [2.568, 0.519, -11.792], [0.002, 4.629, -11.569], [5.803, 4.562, -11.588], [2.554, 4.561, -11.59], [0.0, 2.124, -10.705], [0.001, 7.021, -10.676], [4.177, 6.117, -10.163], [4.177, 1.887, -10.116], [0.006, 4.371, -9.026], [8.352, 0.285, -8.606], [4.176, 8.179, -8.515], [4.179, 4.037, -8.52], [6.29, 8.359, -7.236], [6.366, 4.175, -7.367], [2.063, 0.008, -7.234], [1.991, 4.175, -7.365], [6.286, 6.221, -5.908], [6.279, 2.134, -5.902], [2.065, 6.222, -5.907], [2.072, 2.134, -5.902], [8.351, 6.264, -4.326], [0.0, 2.088, -4.326], [4.176, 6.264, -4.326], [4.176, 2.088, -4.326], [0.0, 0.0, -2.748], [0.0, 4.176, -2.748], [4.176, 0.0, -2.748], [4.176, 4.176, -2.748], [6.264, 8.351, -1.374], [6.264, 4.176, -1.374], [2.088, 0.0, -1.374], [2.088, 4.176, -1.374], [6.264, 6.264, 0.0], [6.264, 2.088, 0.0], [2.088, 6.264, 0.0], [2.088, 2.088, 0.0], [8.351, 6.264, 1.579], [0.0, 2.088, 1.579], [4.176, 6.264, 1.579], [4.176, 2.088, 1.579], [0.0, 0.0, 3.158], [0.0, 4.176, 3.158], [4.176, 0.0, 3.158], [4.176, 4.176, 3.158], [6.264, 8.351, 4.531], [6.264, 4.176, 4.531], [2.088, 0.0, 4.531], [2.088, 4.176, 4.531], [6.223, 6.268, 5.911], [6.222, 2.085, 5.91], [2.126, 6.268, 5.913], [2.129, 2.086, 5.912], [-0.001, 2.071, 7.402], [8.35, 6.274, 7.408], [4.177, 2.07, 7.598], [4.176, 6.299, 7.598], [0.001, 4.17, 8.918], [0.002, 0.0, 8.973], [4.179, 4.187, 9.176], [4.174, 0.01, 9.299], [6.418, 4.15, 10.42], [1.939, 4.145, 10.413], [6.48, 8.313, 10.553], [1.871, 8.305, 10.555], [1.633, 2.2, 12.006], [6.726, 2.199, 12.008], [1.564, 6.036, 12.035], [6.792, 6.052, 12.036], [8.358, 0.044, 12.612], [4.184, 4.338, 12.821], [4.183, 0.155, 12.827], [-0.0, 6.341, 14.036], [-0.0, 2.118, 14.064], [2.822, 6.327, 14.208], [5.529, 6.33, 14.211], [2.82, 2.163, 14.215], [5.531, 2.166, 14.216], [-0.002, 4.194, 14.785], [-0.001, 0.01, 14.863], [2.783, 0.05, 14.93], [2.781, 4.228, 14.928], [5.567, 0.053, 14.933], [5.568, 4.232, 14.932], [1.362, 5.342, 15.34], [6.987, 5.342, 15.342], [1.379, 1.177, 15.376], [6.971, 1.177, 15.376], [4.174, 5.371, 15.498], [4.174, 1.19, 15.5], [1.375, 3.342, 16.309], [6.978, 3.343, 16.31], [6.969, 7.513, 16.325], [1.385, 7.512, 16.324], [4.176, 3.345, 16.394], [4.177, 7.521, 16.398], [1.381, 5.352, 17.205], [6.972, 5.352, 17.206], [6.969, 1.176, 17.219], [1.384, 1.176, 17.219], [4.176, 5.347, 17.288], [4.176, 1.172, 17.291], [0.001, 0.039, 17.76], [0.0, 4.216, 17.752], [2.763, 0.042, 17.784], [2.759, 4.219, 17.777], [5.589, 0.042, 17.784], [5.592, 4.22, 17.777], [-0.0, 2.054, 18.65], [-0.001, 6.23, 18.646], [2.777, 2.055, 18.672], [2.776, 6.231, 18.666], [5.573, 2.055, 18.672], [5.574, 6.231, 18.667], [0.001, 0.039, 19.55], [0.001, 4.214, 19.543], [2.784, 0.04, 19.569], [2.782, 4.216, 19.56], [5.569, 0.04, 19.569], [5.571, 4.216, 19.56], [1.387, 1.198, 20.086], [1.387, 5.373, 20.078], [4.175, 1.199, 20.098], [4.175, 5.374, 20.088], [6.963, 1.198, 20.086], [6.964, 5.373, 20.078], [1.394, 7.534, 20.974], [1.395, 3.356, 20.968], [4.177, 7.538, 20.995], [4.177, 3.355, 20.983], [6.959, 7.534, 20.974], [6.958, 3.356, 20.969], [1.407, 1.194, 21.875], [1.401, 5.37, 21.862], [4.176, 1.198, 21.893], [4.177, 5.368, 21.871], [6.947, 1.194, 21.875], [6.953, 5.37, 21.862]]}, "structure_relaxed_in_r2scan": {"lattice_angstrom": [[8.351, 0.0, 0.0], [0.0, 8.351, 0.0], [0.007, -3.584, 38.485]], "species": ["B", "B", "B", "B", "B", "B", "Ru", "Ru", "Ru", "Ru", "Ru", "Ru", "B", "B", "B", "B", "B", "B", "B", "B", "B", "B", "B", "B", "Ru", "Ru", "Ru", "Ru", "Ru", "Ru", "Ga", "Ga", "Ru", "Ga", "Ga", "Sb", "Sb", "Sb", "Sb", "Ga", "Ga", "Ga", "Ga", "As", "As", "As", "As", "Ga", "Ga", "Ga", "Ga", "Sb", "Sb", "Sb", "Sb", "Ga", "Ga", "Ga", "Ga", "As", "As", "As", "As", "Ga", "Ga", "Ga", "Ga", "Sb", "Sb", "Sb", "Sb", "Ga", "Ga", "Ga", "Ga", "As", "As", "As", "As", "Ga", "Ga", "Ga", "Ga", "Sb", "Sb", "Sb", "Sb", "Ga", "Ga", "Ga", "Ga", "As", "As", "As", "As", "Ga", "Ga", "Ga", "Ga", "Ga", "Sb", "Sb", "Ru", "Ru", "Ru", "Ru", "Ru", "Ru", "B", "B", "B", "B", "B", "B", "B", "B", "B", "B", "B", "B", "Ru", "Ru", "Ru", "Ru", "Ru", "Ru", "B", "B", "B", "B", "B", "B", "B", "B", "B", "B", "B", "B", "Ru", "Ru", "Ru", "Ru", "Ru", "Ru", "B", "B", "B", "B", "B", "B", "B", "B", "B", "B", "B", "B", "Ru", "Ru", "Ru", "Ru", "Ru", "Ru", "B", "B", "B", "B", "B", "B"], "cartesian_positions_angstrom": [[-0.001, 3.6, -16.066], [-0.001, 7.768, -16.067], [2.791, 7.769, -16.042], [5.558, 7.769, -16.042], [2.789, 3.596, -16.021], [5.56, 3.597, -16.021], [-0.001, 1.415, -15.175], [-0.001, 5.604, -15.172], [2.786, 1.426, -15.141], [5.563, 1.426, -15.14], [5.558, 5.594, -15.12], [2.791, 5.594, -15.12], [-0.001, 3.555, -14.264], [2.793, 7.735, -14.24], [5.556, 7.735, -14.24], [-0.001, 7.756, -14.257], [2.796, 3.593, -14.2], [5.553, 3.593, -14.2], [6.979, 0.524, -13.755], [1.37, 0.524, -13.755], [4.174, 0.551, -13.734], [7.033, 4.705, -13.692], [1.316, 4.705, -13.692], [4.175, 4.764, -13.67], [6.964, 2.57, -13.002], [1.386, 2.57, -13.002], [1.358, 6.799, -12.984], [6.991, 6.799, -12.983], [4.174, 7.003, -12.792], [4.175, 2.867, -12.729], [5.809, 0.489, -11.819], [2.539, 0.488, -11.818], [-0.001, 4.594, -11.55], [5.822, 4.632, -11.674], [2.528, 4.633, -11.675], [-0.001, 2.084, -10.774], [-0.001, 7.018, -10.726], [4.175, 6.094, -10.134], [4.173, 1.901, -10.122], [-0.0, 4.368, -9.06], [8.352, 0.234, -8.606], [4.176, 8.182, -8.542], [4.175, 4.023, -8.509], [6.279, 8.378, -7.236], [6.367, 4.189, -7.356], [2.073, 0.027, -7.236], [1.984, 4.189, -7.355], [6.288, 6.235, -5.911], [6.283, 2.146, -5.903], [2.063, 6.236, -5.911], [2.068, 2.146, -5.903], [8.351, 6.264, -4.326], [0.0, 2.088, -4.326], [4.176, 6.264, -4.326], [4.176, 2.088, -4.326], [0.0, 0.0, -2.748], [0.0, 4.176, -2.748], [4.176, 0.0, -2.748], [4.176, 4.176, -2.748], [6.264, 8.351, -1.374], [6.264, 4.176, -1.374], [2.088, 0.0, -1.374], [2.088, 4.176, -1.374], [6.264, 6.264, 0.0], [6.264, 2.088, 0.0], [2.088, 6.264, 0.0], [2.088, 2.088, 0.0], [8.351, 6.264, 1.579], [0.0, 2.088, 1.579], [4.176, 6.264, 1.579], [4.176, 2.088, 1.579], [0.0, 0.0, 3.158], [0.0, 4.176, 3.158], [4.176, 0.0, 3.158], [4.176, 4.176, 3.158], [6.264, 8.351, 4.531], [6.264, 4.176, 4.531], [2.088, 0.0, 4.531], [2.088, 4.176, 4.531], [6.237, 6.271, 5.911], [6.241, 2.088, 5.914], [2.117, 6.271, 5.911], [2.113, 2.088, 5.914], [0.002, 2.094, 7.425], [8.353, 6.296, 7.412], [4.178, 2.117, 7.561], [4.178, 6.31, 7.561], [0.004, 4.204, 8.944], [0.004, 0.016, 8.991], [4.18, 4.22, 9.165], [4.18, 0.047, 9.21], [6.396, 4.227, 10.424], [1.964, 4.226, 10.424], [6.42, 8.397, 10.521], [1.94, 8.396, 10.521], [1.602, 2.334, 12.06], [6.759, 2.332, 12.06], [1.658, 6.194, 12.014], [6.704, 6.195, 12.014], [8.359, 0.059, 12.656], [4.181, 4.203, 12.879], [4.181, 0.025, 12.878], [0.006, 6.313, 14.044], [0.006, 2.105, 14.096], [2.825, 6.327, 14.256], [5.538, 6.327, 14.256], [2.833, 2.16, 14.263], [5.53, 2.16, 14.263], [0.006, 4.179, 14.798], [0.006, 0.006, 14.924], [2.781, 0.041, 14.967], [2.775, 4.213, 14.955], [5.582, 0.041, 14.967], [5.588, 4.213, 14.955], [1.369, 5.317, 15.379], [6.994, 5.317, 15.379], [1.39, 1.158, 15.416], [6.972, 1.157, 15.416], [4.181, 5.309, 15.505], [4.181, 1.128, 15.513], [1.382, 3.319, 16.337], [6.981, 3.319, 16.337], [6.98, 7.492, 16.353], [1.383, 7.492, 16.353], [4.181, 3.308, 16.434], [4.181, 7.476, 16.431], [1.38, 5.322, 17.227], [6.983, 5.322, 17.227], [6.976, 1.149, 17.244], [1.387, 1.149, 17.244], [4.182, 5.311, 17.294], [4.182, 1.134, 17.302], [0.006, 0.016, 17.8], [0.006, 4.193, 17.789], [2.767, 0.007, 17.812], [2.764, 4.187, 17.803], [5.596, 0.007, 17.812], [5.599, 4.187, 17.803], [0.006, 2.019, 18.705], [0.006, 6.196, 18.706], [2.786, 2.01, 18.706], [2.788, 6.186, 18.699], [5.577, 2.01, 18.706], [5.575, 6.186, 18.699], [0.006, 0.008, 19.58], [0.006, 4.178, 19.572], [2.787, 0.0, 19.586], [2.787, 4.178, 19.579], [5.577, 0.0, 19.586], [5.576, 4.178, 19.579], [1.4, 1.164, 20.131], [1.4, 5.337, 20.122], [4.182, 1.157, 20.128], [4.182, 5.334, 20.118], [6.963, 1.164, 20.131], [6.964, 5.337, 20.122], [1.399, 7.499, 20.995], [1.396, 3.324, 20.995], [4.182, 7.495, 21.014], [4.182, 3.318, 21.006], [6.964, 7.499, 20.995], [6.967, 3.324, 20.995], [1.416, 1.148, 21.914], [1.41, 5.328, 21.901], [4.182, 1.149, 21.92], [4.182, 5.324, 21.902], [6.948, 1.148, 21.914], [6.953, 5.328, 21.901]]}}], "notes_on_the_results": {"notes": ["at electron barriers under 0.19 eV the Fermi level is inside r²SCAN's own conduction band, whose electrons may hold the barrier up", "the search could add or remove atoms at the chemical potentials given, as if from a reservoir, and the interface energy includes what that gained; had the two crystals been their only source, with pure elements left over or the alloy's proportions shifted, the same cells would give 1.73 J/m², or less if those elements reacted in turn", "along (001) this ordered alloy is a stack of pure planes, and the search tried only three of each face's four endings, so which parent compound's layer meets the contact, and a surplus of up to a plane, may come from that limit or from only a slight preference"]}, "run_times": ["structure search with the learned potential PET-MAD, 6 runs (125 to 274 atoms): 737 to 2,074 s each on 16 vCPUs (AMD EPYC, Intel Xeon).", "r²SCAN relaxation in our DFT code (274 atoms): 389 s on 60 vCPUs (AMD EPYC).", "r²SCAN single point in our DFT code (274 atoms): 950 s on 60 vCPUs (AMD EPYC).", "r²SCAN relaxation in our DFT code, 3 runs (160 to 183 atoms): 327 to 899 s each on 16 vCPUs (Intel Xeon).", "r²SCAN single point in our DFT code (183 atoms): 129 s on 60 vCPUs (AMD EPYC).", "r²SCAN single point in our DFT code, 2 runs (160 to 168 atoms): 190 to 319 s each on 16 vCPUs (AMD EPYC, Intel Xeon)."]}